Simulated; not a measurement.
{"material": "amorphous Al₀.₅B₀.₅O₀.₃₃N₀.₇₈ on Si", "family": "amorphous insulators on silicon, germanium and other cubic channels", "design": {"channel": "Si", "host": "Al", "guest": "B", "share": 0.5, "nitrogen": 0.7}, "what": "one periodic stack of amorphous Al₀.₅B₀.₅O₀.₃₃N₀.₇₈ and Si(001), with two interfaces", "formula": "Al39B39N70O28Si88", "method": "A stack is periodic, with two abrupt interfaces on Si(001), and has no native oxide, interlayer, hydrogen or fixed charge. The insulator has just enough extra anions to take the electrons of the faces' cut bonds. The insulator was melted and quenched between the faces by the learned potential PET-MAD, with every mass set to 25 u, under restraints that keep the channel whole, its back bonds free of anions, the anions apart and the film unpolarised. Then r²SCAN relaxed it for up to about eight steps at one k-point, with the channel's inner planes held, and lined up the two sides by the potentials at their atoms. The insulator's edges are medians over 6 cells of the glass alone, which PET-MAD quenched and r²SCAN relaxed. They are from PBE0 with 1/ε∞ of exact exchange, in one snapshot of PET-MAD's zero-point and 300 K vibrations. The channel's edges are HSE06's at r²SCAN's lattice, with the valence edge raised as spin–orbit coupling raises r²SCAN's. The code is our DFT code, but for the channel's lattice and spin–orbit shift and the glass's ε∞, which are VASP's.", "check_against_measurements": {"summary": "This method failed its check, against internal photoemission from one group on 12 channels and photoemission from seven groups on silicon. Between channels, a change in the insulator's conduction edge over the channel's valence edge was 0.68 eV off (root mean square), where 0.5 was allowed and predicting no change gives 0.70. A change of insulator was 0.69 eV off for electrons, against 0.64, and 0.87 for holes, against 0.92. Without silica, both were about twice as far off as predicting no change. Against internal photoemission, the conduction edges of insulators other than silica lay 0.5 eV too low on silicon, on average, and 0.5 eV too high on germanium. Barriers for holes were 0.7 eV too high on average, and Al₂O₃'s and HfO₂'s on silicon 0.9 to 2.3 eV too high. Nine of the alloy channels weren't compared, SiGe among them. The channel's gap, which the barrier for electrons subtracts, is unchecked, as are the density, the permittivity and the bonds.", "properties": {}}, "caveats": ["The potential feels no long-range field, and it sets where the ions near the interface end up, and so the interface's dipole. Melting eight pairs again in r²SCAN moved their mean barriers by up to 0.7 eV, and the standard errors leave that out.", "A stack has a gap if r²SCAN gives it over 0.3 eV at its one k-point. The others are averaged in, and the mean is unsound if they are the majority.", "By our own rule, a cell is partly crystallised if its cations' strongest Bragg peak is over half a perfect crystal's. Glassy ones have 0.15 to 0.4 of it, and some lie between.", "The hybrid's gaps of these glasses can miss those of real films by about 2 eV either way. Silica's is 9.9 eV against a measured 8.9 (Afanas'ev and Stesmans, 2000)."], "against_photoemission": "This very pair wasn't compared. In the check's AlN on Si, the insulator's conduction edge over the channel's valence edge is 1.70 eV below one group's measured value, and the barrier for holes is 0.53 eV below what follows from that group's gap of the insulator. Nitrogen moves the valence edge, and this design may miss by another amount.", "this_stack": {"electron_barrier_ev": 0.653, "hole_barrier_ev": 3.499, "r2scan_gap_at_one_k_point_ev": 1.11}, "mean_of_all_stacks": {"electron_barrier_ev": 2.005, "hole_barrier_ev": 2.148, "percent_with_a_gap": 60.0}, "partly_crystallised": false, "strongest_bragg_peak_of_the_cations": 0.146, "mean_atom_of_the_channel_faces": {"bonds_to_insulator_anions": 2.0, "bonds_to_insulator_cations": 0.312, "bonds_along_the_face": 0.0, "share_with_under_four_bonds": 0.0}, "largest_force_left_ev_angstrom": 0.112, "quench_ps": 13.8, "structure_from_learned_potential": {"lattice_angstrom": [[10.88, 0.0, 0.0], [0.0, 10.88, 0.0], [0.0, 0.0, 31.967]], "sites_fractional": [["Si", 0.9658, 0.9761, 0.4281], ["Si", 0.2604, 0.247, 0.421], ["Si", 0.001, 0.5324, 0.4427], ["Si", 0.2183, 0.7252, 0.4281], ["Si", 0.5219, 0.0457, 0.4265], ["Si", 0.7394, 0.235, 0.4128], ["Si", 0.4689, 0.4557, 0.4292], ["Si", 0.7459, 0.769, 0.4249], ["Si", 0.1093, 0.3775, 0.3905], ["Si", 0.3779, 0.1251, 0.3778], ["Si", 0.1185, 0.874, 0.3863], ["Si", 0.366, 0.614, 0.3876], ["Si", 0.6158, 0.3777, 0.3796], ["Si", 0.8766, 0.1114, 0.3777], ["Si", 0.611, 0.8824, 0.3837], ["Si", 0.8651, 0.6196, 0.3895], ["Si", 0.9998, 0.2517, 0.3416], ["Si", 0.246, 0.9941, 0.3412], ["Si", 0.9951, 0.7452, 0.3435], ["Si", 0.2414, 0.4936, 0.343], ["Si", 0.4996, 0.2506, 0.3371], ["Si", 0.7429, 0.9932, 0.3385], ["Si", 0.4908, 0.7452, 0.3433], ["Si", 0.7491, 0.5017, 0.3414], ["Si", 0.125, 0.125, 0.2978], ["Si", 0.375, 0.375, 0.2978], ["Si", 0.125, 0.625, 0.2978], ["Si", 0.375, 0.875, 0.2978], ["Si", 0.625, 0.125, 0.2978], ["Si", 0.875, 0.375, 0.2978], ["Si", 0.625, 0.625, 0.2978], ["Si", 0.875, 0.875, 0.2978], ["Si", 0.0, 0.0, 0.2553], ["Si", 0.25, 0.25, 0.2553], ["Si", 0.0, 0.5, 0.2553], ["Si", 0.25, 0.75, 0.2553], ["Si", 0.5, 0.0, 0.2553], ["Si", 0.75, 0.25, 0.2553], ["Si", 0.5, 0.5, 0.2553], ["Si", 0.75, 0.75, 0.2553], ["Si", 0.125, 0.375, 0.2127], ["Si", 0.375, 0.125, 0.2127], ["Si", 0.125, 0.875, 0.2127], ["Si", 0.375, 0.625, 0.2127], ["Si", 0.625, 0.375, 0.2127], ["Si", 0.875, 0.125, 0.2127], ["Si", 0.625, 0.875, 0.2127], ["Si", 0.875, 0.625, 0.2127], ["Si", 0.0, 0.25, 0.1702], ["Si", 0.25, 0.0, 0.1702], ["Si", 0.0, 0.75, 0.1702], ["Si", 0.25, 0.5, 0.1702], ["Si", 0.5, 0.25, 0.1702], ["Si", 0.75, 0.0, 0.1702], ["Si", 0.5, 0.75, 0.1702], ["Si", 0.75, 0.5, 0.1702], ["Si", 0.125, 0.125, 0.1276], ["Si", 0.375, 0.375, 0.1276], ["Si", 0.125, 0.625, 0.1276], ["Si", 0.375, 0.875, 0.1276], ["Si", 0.625, 0.125, 0.1276], ["Si", 0.875, 0.375, 0.1276], ["Si", 0.625, 0.625, 0.1276], ["Si", 0.875, 0.875, 0.1276], ["Si", 0.0025, 0.002, 0.085], ["Si", 0.2561, 0.2432, 0.0839], ["Si", 0.9994, 0.5031, 0.0853], ["Si", 0.2452, 0.7528, 0.0867], ["Si", 0.5043, 0.0028, 0.0841], ["Si", 0.7485, 0.2489, 0.083], ["Si", 0.5073, 0.4971, 0.0861], ["Si", 0.7479, 0.7501, 0.0859], ["Si", 0.1347, 0.3817, 0.0455], ["Si", 0.3855, 0.1224, 0.0377], ["Si", 0.1334, 0.8836, 0.0423], ["Si", 0.3798, 0.6294, 0.0497], ["Si", 0.6323, 0.3837, 0.0391], ["Si", 0.8749, 0.1188, 0.0411], ["Si", 0.6366, 0.8821, 0.0428], ["Si", 0.8697, 0.6269, 0.0433], ["Si", 0.9861, 0.2765, 0.0085], ["Si", 0.2895, 0.9656, 0.9952], ["Si", 0.9849, 0.7695, 0.0065], ["Si", 0.2846, 0.4893, 0.0056], ["Si", 0.4882, 0.2803, 0.9974], ["Si", 0.7818, 0.9691, 0.994], ["Si", 0.4894, 0.7662, 0.0086], ["Si", 0.7782, 0.489, 0.9931], ["N", 0.7882, 0.2906, 0.46], ["B", 0.0166, 0.5849, 0.8999], ["B", 0.3362, 0.4988, 0.8226], ["Al", 0.3021, 0.5746, 0.7425], ["O", 0.7191, 0.0002, 0.5868], ["N", 0.0346, 0.4505, 0.9069], ["N", 0.0051, 0.6506, 0.7342], ["B", 0.0831, 0.6335, 0.6987], ["N", 0.9509, 0.8345, 0.8749], ["N", 0.6986, 0.2849, 0.6699], ["B", 0.4446, 0.3539, 0.7512], ["B", 0.2915, 0.9154, 0.578], ["N", 0.6144, 0.6435, 0.7149], ["Al", 0.5007, 0.328, 0.5197], ["N", 0.7973, 0.0041, 0.6719], ["N", 0.1875, 0.546, 0.7027], ["O", 0.2701, 0.8386, 0.6948], ["N", 0.3864, 0.8516, 0.9767], ["B", 0.6133, 0.6131, 0.9396], ["N", 0.0117, 0.9366, 0.6608], ["Al", 0.3257, 0.1031, 0.5022], ["Al", 0.2368, 0.6022, 0.6491], ["B", 0.9164, 0.076, 0.8299], ["O", 0.4316, 0.467, 0.7304], ["N", 0.8003, 0.9436, 0.5183], ["N", 0.6936, 0.7693, 0.4783], ["B", 0.5964, 0.7603, 0.5081], ["N", 0.6439, 0.2371, 0.5189], ["Al", 0.7881, 0.0424, 0.7284], ["N", 0.5508, 0.3022, 0.774], ["B", 0.7159, 0.9336, 0.5515], ["N", 0.8693, 0.2239, 0.5407], ["B", 0.5266, 0.4919, 0.5938], ["Al", 0.1918, 0.2434, 0.7429], ["O", 0.2702, 0.6276, 0.5222], ["Al", 0.8638, 0.2714, 0.6826], ["B", 0.2062, 0.762, 0.8903], ["Al", 0.9703, 0.2369, 0.7742], ["B", 0.1534, 0.4126, 0.9071], ["Al", 0.5644, 0.5363, 0.8556], ["N", 0.0069, 0.0558, 0.4712], ["Al", 0.0721, 0.7584, 0.603], ["B", 0.1032, 0.9985, 0.7886], ["O", 0.3287, 0.7389, 0.8937], ["Al", 0.9335, 0.3268, 0.9336], ["B", 0.5588, 0.2465, 0.8171], ["B", 0.1338, 0.0139, 0.5512], ["N", 0.2082, 0.4531, 0.6244], ["O", 0.6284, 0.0484, 0.7487], ["B", 0.3574, 0.694, 0.5026], ["N", 0.8008, 0.0154, 0.8267], ["B", 0.5074, 0.5436, 0.5134], ["N", 0.1087, 0.643, 0.4548], ["O", 0.6028, 0.6091, 0.8061], ["N", 0.3854, 0.6624, 0.6652], ["N", 0.1719, 0.8836, 0.8777], ["O", 0.4916, 0.2244, 0.6995], ["N", 0.6904, 0.2204, 0.8224], ["Al", 0.2659, 0.0128, 0.8965], ["B", 0.3767, 0.8902, 0.4681], ["Al", 0.4748, 0.1436, 0.7468], ["O", 0.1902, 0.3265, 0.8277], ["B", 0.2398, 0.1639, 0.6676], ["N", 0.5663, 0.4824, 0.633], ["O", 0.6102, 0.8487, 0.7793], ["N", 0.8567, 0.7182, 0.8133], ["O", 0.7039, 0.252, 0.5912], ["B", 0.052, 0.907, 0.8617], ["N", 0.1798, 0.2537, 0.6869], ["N", 0.5453, 0.6755, 0.97], ["O", 0.3793, 0.3829, 0.9895], ["B", 0.1329, 0.1308, 0.9568], ["Al", 0.547, 0.6995, 0.7642], ["B", 0.1616, 0.3771, 0.5973], ["B", 0.5865, 0.2148, 0.6721], ["N", 0.2212, 0.1417, 0.4586], ["N", 0.0352, 0.0068, 0.8307], ["O", 0.3814, 0.2295, 0.5265], ["O", 0.3819, 0.7154, 0.7587], ["Al", 0.7265, 0.3031, 0.7662], ["Al", 0.9157, 0.0629, 0.5189], ["B", 0.7086, 0.0983, 0.8424], ["N", 0.8889, 0.6331, 0.8934], ["N", 0.8135, 0.6981, 0.6706], ["Al", 0.6802, 0.185, 0.9288], ["O", 0.5705, 0.114, 0.6441], ["N", 0.4228, 0.9832, 0.7598], ["N", 0.8563, 0.8713, 0.4446], ["N", 0.6109, 0.8441, 0.545], ["Al", 0.9097, 0.5656, 0.6483], ["Al", 0.1802, 0.9281, 0.6557], ["N", 0.4182, 0.4539, 0.8482], ["N", 0.8622, 0.8927, 0.7461], ["O", 0.0577, 0.2719, 0.4805], ["N", 0.5143, 0.4601, 0.4801], ["Al", 0.1215, 0.4066, 0.6753], ["O", 0.2581, 0.365, 0.9069], ["N", 0.8915, 0.3839, 0.9854], ["B", 0.9013, 0.73, 0.8559], ["Al", 0.8586, 0.8059, 0.9215], ["Al", 0.1088, 0.6234, 0.5124], ["B", 0.9237, 0.0367, 0.656], ["B", 0.7824, 0.5452, 0.8988], ["N", 0.8211, 0.4416, 0.775], ["N", 0.5074, 0.4773, 0.5535], ["B", 0.5141, 0.882, 0.5677], ["N", 0.8045, 0.2698, 0.9072], ["O", 0.2275, 0.1514, 0.8713], ["N", 0.2453, 0.5169, 0.7941], ["Al", 0.4478, 0.0047, 0.6417], ["N", 0.8846, 0.8552, 0.9757], ["O", 0.5496, 0.2452, 0.9528], ["N", 0.4372, 0.9948, 0.4706], ["N", 0.727, 0.5434, 0.9419], ["Al", 0.7788, 0.8682, 0.7962], ["N", 0.2124, 0.8471, 0.6055], ["Al", 0.7688, 0.5664, 0.8081], ["B", 0.1519, 0.6345, 0.9493], ["N", 0.1397, 0.8818, 0.7726], ["N", 0.4681, 0.1995, 0.846], ["N", 0.3144, 0.7848, 0.4696], ["Al", 0.9554, 0.4859, 0.7411], ["B", 0.7372, 0.2381, 0.5491], ["N", 0.7133, 0.0318, 0.9506], ["B", 0.6847, 0.9718, 0.912], ["N", 0.628, 0.1507, 0.4426], ["N", 0.8446, 0.2025, 0.738], ["N", 0.9601, 0.4975, 0.4983], ["Al", 0.9109, 0.5502, 0.554], ["N", 0.9193, 0.1633, 0.6383], ["B", 0.714, 0.6741, 0.6929], ["Al", 0.3286, 0.2908, 0.8614], ["Al", 0.9782, 0.1945, 0.5854], ["B", 0.3844, 0.7897, 0.6755], ["N", 0.0787, 0.3712, 0.7636], ["N", 0.4882, 0.6785, 0.5094], ["O", 0.5539, 0.6328, 0.8999], ["N", 0.2184, 0.043, 0.9531], ["N", 0.8401, 0.4902, 0.6016], ["Al", 0.5076, 0.5583, 0.6799], ["O", 0.3465, 0.2706, 0.7574], ["O", 0.7098, 0.8522, 0.9037], ["O", 0.4247, 0.0153, 0.892], ["Al", 0.8046, 0.3151, 0.8537], ["N", 0.0243, 0.045, 0.5635], ["B", 0.1641, 0.4092, 0.7955], ["N", 0.1261, 0.6587, 0.9046], ["Al", 0.9155, 0.3278, 0.4947], ["O", 0.2476, 0.563, 0.9614], ["N", 0.6346, 0.0669, 0.8796], ["N", 0.1177, 0.1261, 0.7744], ["O", 0.103, 0.297, 0.5768], ["N", 0.9493, 0.4251, 0.6843], ["Al", 0.8759, 0.8533, 0.6861], ["N", 0.4242, 0.9306, 0.5892], ["N", 0.0485, 0.2181, 0.9603], ["B", 0.0936, 0.1574, 0.4695], ["Al", 0.4379, 0.7447, 0.9313], ["Al", 0.2974, 0.8679, 0.751], ["O", 0.4753, 0.8736, 0.6723], ["N", 0.0659, 0.6623, 0.6524], ["Al", 0.1129, 0.1734, 0.8337], ["B", 0.7883, 0.8665, 0.4834], ["N", 0.0216, 0.6733, 0.5584], ["O", 0.071, 0.678, 0.9776], ["N", 0.7345, 0.4877, 0.861], ["Al", 0.7115, 0.3901, 0.6217], ["N", 0.2903, 0.0626, 0.6533], ["B", 0.5494, 0.9532, 0.7623], ["B", 0.5016, 0.0925, 0.8723], ["N", 0.2516, 0.9872, 0.5415], ["Al", 0.7346, 0.1105, 0.627], ["Al", 0.9941, 0.79, 0.7643], ["O", 0.3614, 0.3515, 0.4345], ["B", 0.6845, 0.2229, 0.4767], ["N", 0.9412, 0.2119, 0.8314]]}, "structure_after_r2scan": {"lattice_angstrom": [[10.88, 0.0, 0.0], [0.0, 10.88, 0.0], [0.0, 0.0, 31.967]], "sites_fractional": [["Si", 0.9705, 0.9752, 0.4267], ["Si", 0.2647, 0.2498, 0.4193], ["Si", 0.0044, 0.5314, 0.4396], ["Si", 0.2243, 0.7233, 0.4262], ["Si", 0.5241, 0.0443, 0.4249], ["Si", 0.7427, 0.2321, 0.411], ["Si", 0.474, 0.4551, 0.4276], ["Si", 0.7504, 0.7684, 0.4239], ["Si", 0.1101, 0.3761, 0.3903], ["Si", 0.3802, 0.1256, 0.377], ["Si", 0.1231, 0.8736, 0.3861], ["Si", 0.3704, 0.6125, 0.3867], ["Si", 0.6208, 0.3768, 0.3792], ["Si", 0.8791, 0.1089, 0.3771], ["Si", 0.6134, 0.881, 0.384], ["Si", 0.8669, 0.62, 0.3884], ["Si", 0.0005, 0.2515, 0.3411], ["Si", 0.2475, 0.995, 0.3405], ["Si", 0.997, 0.7466, 0.3428], ["Si", 0.2421, 0.4931, 0.3426], ["Si", 0.5015, 0.2515, 0.3366], ["Si", 0.7432, 0.9928, 0.3381], ["Si", 0.4925, 0.7457, 0.3426], ["Si", 0.7503, 0.5021, 0.3404], ["Si", 0.125, 0.125, 0.2978], ["Si", 0.375, 0.375, 0.2978], ["Si", 0.125, 0.625, 0.2978], ["Si", 0.375, 0.875, 0.2978], ["Si", 0.625, 0.125, 0.2978], ["Si", 0.875, 0.375, 0.2978], ["Si", 0.625, 0.625, 0.2978], ["Si", 0.875, 0.875, 0.2978], ["Si", 0.0, 0.0, 0.2553], ["Si", 0.25, 0.25, 0.2553], ["Si", 0.0, 0.5, 0.2553], ["Si", 0.25, 0.75, 0.2553], ["Si", 0.5, 0.0, 0.2553], ["Si", 0.75, 0.25, 0.2553], ["Si", 0.5, 0.5, 0.2553], ["Si", 0.75, 0.75, 0.2553], ["Si", 0.125, 0.375, 0.2127], ["Si", 0.375, 0.125, 0.2127], ["Si", 0.125, 0.875, 0.2127], ["Si", 0.375, 0.625, 0.2127], ["Si", 0.625, 0.375, 0.2127], ["Si", 0.875, 0.125, 0.2127], ["Si", 0.625, 0.875, 0.2127], ["Si", 0.875, 0.625, 0.2127], ["Si", 0.0, 0.25, 0.1702], ["Si", 0.25, 0.0, 0.1702], ["Si", 0.0, 0.75, 0.1702], ["Si", 0.25, 0.5, 0.1702], ["Si", 0.5, 0.25, 0.1702], ["Si", 0.75, 0.0, 0.1702], ["Si", 0.5, 0.75, 0.1702], ["Si", 0.75, 0.5, 0.1702], ["Si", 0.125, 0.125, 0.1276], ["Si", 0.375, 0.375, 0.1276], ["Si", 0.125, 0.625, 0.1276], ["Si", 0.375, 0.875, 0.1276], ["Si", 0.625, 0.125, 0.1276], ["Si", 0.875, 0.375, 0.1276], ["Si", 0.625, 0.625, 0.1276], ["Si", 0.875, 0.875, 0.1276], ["Si", 0.0028, 0.0022, 0.0846], ["Si", 0.2561, 0.2432, 0.0836], ["Si", 0.9995, 0.5029, 0.0852], ["Si", 0.2448, 0.7526, 0.0865], ["Si", 0.5043, 0.0031, 0.0839], ["Si", 0.7485, 0.2495, 0.0828], ["Si", 0.5065, 0.4975, 0.0859], ["Si", 0.7482, 0.7498, 0.0855], ["Si", 0.1344, 0.3813, 0.0449], ["Si", 0.3856, 0.1229, 0.0369], ["Si", 0.1336, 0.8835, 0.0414], ["Si", 0.3782, 0.6289, 0.0491], ["Si", 0.632, 0.3849, 0.0384], ["Si", 0.8749, 0.1195, 0.0403], ["Si", 0.6357, 0.8817, 0.042], ["Si", 0.8708, 0.6271, 0.0424], ["Si", 0.9865, 0.2766, 0.0077], ["Si", 0.2896, 0.9662, 0.9948], ["Si", 0.9851, 0.7705, 0.0057], ["Si", 0.2844, 0.4877, 0.0049], ["Si", 0.4885, 0.2808, 0.9967], ["Si", 0.7802, 0.97, 0.9934], ["Si", 0.4888, 0.7646, 0.0081], ["Si", 0.7787, 0.4896, 0.9927], ["N", 0.7938, 0.2851, 0.4584], ["B", 0.0143, 0.5894, 0.8986], ["B", 0.3354, 0.5039, 0.8206], ["Al", 0.304, 0.5771, 0.7402], ["O", 0.7176, 0.0022, 0.5856], ["N", 0.0322, 0.4548, 0.9054], ["N", 0.0066, 0.657, 0.7309], ["B", 0.0854, 0.6384, 0.6958], ["N", 0.9501, 0.839, 0.8738], ["N", 0.7006, 0.2915, 0.6679], ["B", 0.4481, 0.3558, 0.7472], ["B", 0.2941, 0.9197, 0.5758], ["N", 0.617, 0.6489, 0.713], ["Al", 0.5045, 0.327, 0.5177], ["N", 0.799, 0.0097, 0.6706], ["N", 0.189, 0.5512, 0.7002], ["O", 0.2712, 0.8414, 0.6927], ["N", 0.3867, 0.8517, 0.9761], ["B", 0.6124, 0.6139, 0.9385], ["N", 0.0144, 0.9448, 0.6614], ["Al", 0.3294, 0.103, 0.4997], ["Al", 0.2401, 0.6053, 0.6466], ["B", 0.9153, 0.0809, 0.8278], ["O", 0.4335, 0.4705, 0.7271], ["N", 0.8034, 0.9452, 0.5174], ["N", 0.6994, 0.7673, 0.4776], ["B", 0.6005, 0.7604, 0.5067], ["N", 0.6479, 0.2366, 0.5175], ["Al", 0.7896, 0.0467, 0.7271], ["N", 0.5525, 0.3069, 0.7718], ["B", 0.7172, 0.9362, 0.5499], ["N", 0.8731, 0.225, 0.5394], ["B", 0.5274, 0.4936, 0.5922], ["Al", 0.1932, 0.247, 0.7411], ["O", 0.2747, 0.6227, 0.5197], ["Al", 0.865, 0.2774, 0.6807], ["B", 0.2043, 0.7653, 0.8894], ["Al", 0.9719, 0.2422, 0.7723], ["B", 0.1532, 0.4207, 0.9064], ["Al", 0.5652, 0.5419, 0.8541], ["N", 0.012, 0.0565, 0.4699], ["Al", 0.0794, 0.7564, 0.5988], ["B", 0.1028, 0.0028, 0.7864], ["O", 0.327, 0.744, 0.8935], ["Al", 0.9345, 0.327, 0.9326], ["B", 0.5594, 0.2524, 0.8154], ["B", 0.1354, 0.0137, 0.5488], ["N", 0.2118, 0.4555, 0.6224], ["O", 0.6292, 0.0537, 0.7468], ["B", 0.3621, 0.6919, 0.5011], ["N", 0.7996, 0.0212, 0.8241], ["B", 0.5125, 0.5432, 0.5118], ["N", 0.1136, 0.6399, 0.4519], ["O", 0.6049, 0.6145, 0.8043], ["N", 0.3879, 0.6665, 0.6627], ["N", 0.1713, 0.8865, 0.8749], ["O", 0.4944, 0.2338, 0.698], ["N", 0.6911, 0.2259, 0.8207], ["Al", 0.2663, 0.0146, 0.8951], ["B", 0.3801, 0.8894, 0.4671], ["Al", 0.4768, 0.1478, 0.7446], ["O", 0.1924, 0.3281, 0.8243], ["B", 0.2401, 0.1683, 0.6656], ["N", 0.5697, 0.4862, 0.6313], ["O", 0.6109, 0.853, 0.7769], ["N", 0.8591, 0.7221, 0.8116], ["O", 0.7076, 0.2554, 0.5897], ["B", 0.0513, 0.9099, 0.8596], ["N", 0.1791, 0.2577, 0.6849], ["N", 0.5435, 0.6736, 0.9689], ["O", 0.3786, 0.3823, 0.9875], ["B", 0.1345, 0.1325, 0.9551], ["Al", 0.5484, 0.7033, 0.7623], ["B", 0.1687, 0.3775, 0.595], ["B", 0.5891, 0.2231, 0.6703], ["N", 0.2252, 0.1429, 0.4564], ["N", 0.0334, 0.0096, 0.8283], ["O", 0.3854, 0.2285, 0.5249], ["O", 0.3835, 0.7183, 0.7563], ["Al", 0.7286, 0.3082, 0.765], ["Al", 0.9188, 0.0644, 0.5168], ["B", 0.7088, 0.1037, 0.8409], ["N", 0.8873, 0.6371, 0.8914], ["N", 0.815, 0.7046, 0.6679], ["Al", 0.6816, 0.1871, 0.9291], ["O", 0.572, 0.1202, 0.643], ["N", 0.4242, 0.987, 0.7569], ["N", 0.8603, 0.8711, 0.4437], ["N", 0.6127, 0.8469, 0.543], ["Al", 0.9112, 0.5714, 0.6451], ["Al", 0.1812, 0.9312, 0.6539], ["N", 0.4201, 0.4592, 0.845], ["N", 0.8626, 0.8969, 0.7447], ["O", 0.064, 0.2711, 0.4814], ["N", 0.5213, 0.4604, 0.4786], ["Al", 0.1223, 0.4115, 0.6728], ["O", 0.2569, 0.371, 0.9038], ["N", 0.8904, 0.3824, 0.984], ["B", 0.9002, 0.7349, 0.8547], ["Al", 0.8578, 0.8101, 0.9209], ["Al", 0.1139, 0.6203, 0.5089], ["B", 0.9262, 0.0428, 0.6553], ["B", 0.7821, 0.5481, 0.8977], ["N", 0.8224, 0.4487, 0.7721], ["N", 0.5111, 0.4752, 0.552], ["B", 0.5175, 0.8875, 0.5659], ["N", 0.8058, 0.2694, 0.9056], ["O", 0.2261, 0.1536, 0.8693], ["N", 0.2446, 0.5212, 0.7917], ["Al", 0.4503, 0.01, 0.6395], ["N", 0.8837, 0.8563, 0.9749], ["O", 0.5493, 0.2469, 0.9514], ["N", 0.441, 0.9938, 0.4697], ["N", 0.7269, 0.5451, 0.9405], ["Al", 0.7794, 0.8721, 0.7949], ["N", 0.2145, 0.8517, 0.6036], ["Al", 0.7701, 0.5706, 0.8067], ["B", 0.1512, 0.635, 0.9483], ["N", 0.1396, 0.887, 0.7699], ["N", 0.4679, 0.2044, 0.8436], ["N", 0.3191, 0.783, 0.4684], ["Al", 0.9566, 0.4915, 0.7385], ["B", 0.741, 0.239, 0.5474], ["N", 0.7137, 0.0325, 0.949], ["B", 0.6848, 0.9742, 0.9103], ["N", 0.6305, 0.1505, 0.4409], ["N", 0.8465, 0.2075, 0.7361], ["N", 0.9616, 0.4971, 0.4955], ["Al", 0.9137, 0.5516, 0.5501], ["N", 0.921, 0.1677, 0.6368], ["B", 0.716, 0.6801, 0.6906], ["Al", 0.3277, 0.2936, 0.8594], ["Al", 0.982, 0.1948, 0.5837], ["B", 0.3863, 0.7933, 0.6731], ["N", 0.0797, 0.3763, 0.7609], ["N", 0.4929, 0.678, 0.5084], ["O", 0.5544, 0.6366, 0.8983], ["N", 0.2191, 0.0434, 0.9515], ["N", 0.8425, 0.4953, 0.5986], ["Al", 0.5105, 0.563, 0.6777], ["O", 0.3486, 0.2734, 0.754], ["O", 0.7107, 0.8553, 0.9011], ["O", 0.4243, 0.0197, 0.8891], ["Al", 0.8029, 0.3194, 0.8531], ["N", 0.0266, 0.0444, 0.5622], ["B", 0.1654, 0.4135, 0.793], ["N", 0.1262, 0.6602, 0.9031], ["Al", 0.9198, 0.3268, 0.4924], ["O", 0.2436, 0.5591, 0.9604], ["N", 0.6353, 0.0714, 0.8777], ["N", 0.1178, 0.1305, 0.7724], ["O", 0.1105, 0.2942, 0.5759], ["N", 0.951, 0.4309, 0.6817], ["Al", 0.8783, 0.8588, 0.6848], ["N", 0.4263, 0.9361, 0.5871], ["N", 0.0505, 0.2204, 0.9585], ["B", 0.099, 0.1579, 0.4687], ["Al", 0.4364, 0.7455, 0.9311], ["Al", 0.298, 0.8709, 0.7488], ["O", 0.4764, 0.8782, 0.6698], ["N", 0.0688, 0.6663, 0.6493], ["Al", 0.1124, 0.1767, 0.8321], ["B", 0.7934, 0.8663, 0.4826], ["N", 0.0267, 0.6723, 0.5549], ["O", 0.0698, 0.681, 0.9755], ["N", 0.7352, 0.4903, 0.8592], ["Al", 0.7144, 0.3952, 0.6189], ["N", 0.2917, 0.0672, 0.6515], ["B", 0.5502, 0.9575, 0.7602], ["B", 0.5022, 0.0979, 0.8706], ["N", 0.2533, 0.9881, 0.539], ["Al", 0.7356, 0.1136, 0.625], ["Al", 0.9939, 0.7935, 0.7626], ["O", 0.3648, 0.3534, 0.4342], ["B", 0.6887, 0.2203, 0.4753], ["N", 0.941, 0.2166, 0.8292]]}, "definitions": "The barrier for holes is the channel's valence edge less the insulator's, and that for electrons is the insulator's conduction edge less the channel's. By our own rule, the glass's valence edge passes over one filled level for every 20 anions, which in oxides usually puts it 0.2 to 0.7 eV under the highest, and with nitrogen can put it further. Its conduction edge passes over up to as many empty levels that are spread over fewer than ten atoms.", "run_times": ["r²SCAN and HSE06 on the channel's crystal in our DFT code (8 atoms): 26 s on 16 vCPUs (Intel Xeon).", "melt, quench and vibrations of the glass with PET-MAD, 6 runs (139 atoms): 1,760 to 4,435 s each on 4 vCPUs (AMD EPYC, Intel Xeon).", "r²SCAN relaxation of the glass in our DFT code, 6 runs (139 atoms): 171 to 433 s each on 16 vCPUs (AMD EPYC, Intel Xeon).", "levels of the glass in our DFT code, once with HSE06 and twice with dielectric-dependent PBE0, 6 runs (139 atoms): 123 to 656 s each on 16 vCPUs (AMD EPYC, Intel Xeon).", "melt and quench of the insulator on the channel with PET-MAD, 10 runs (264 atoms): 1,373 to 1,702 s each on 16 vCPUs (AMD EPYC, Intel Xeon).", "r²SCAN relaxation of the stack in our DFT code, 10 runs (264 atoms): 94 to 337 s each on 16 vCPUs (AMD EPYC, Intel Xeon)."]}